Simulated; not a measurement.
{"title": "Selective deposition: binding and first reactions of Mo(CO)₆ [hexacarbonylmolybdenum] on Si(100)-(2×1), with one Cl on each dimer atom", "notation": "A star marks what is bound to the surface. CO is carbonyl.", "series": [{"series": "Selective deposition: Mo(CO)₆ [hexacarbonylmolybdenum] on each surface", "what_changes": "the surface"}, {"series": "Selective deposition: each precursor on Si(100)-(2×1), with one Cl on each dimer atom", "what_changes": "the precursor"}], "method": {"slab": "The slab was cut from the bulk crystal, with 7 atomic layers and an H-capped back. The lowest 2 layers and their H are held. For this record DFT relaxed all but the 32 held atoms of the slab's 80 (Si₅₆H₁₆Cl₈), in a periodic cell of 10.87 by 10.87 Å at 90° (1.18 nm²) that is 32.5 Å high.", "dft": "Plane-wave PAW DFT, with a cutoff of 540 eV (around which the plane waves fade out), a 2×2 mesh of k-points shifted from Γ by 0.5 and 0.5 of a step, Gaussian smearing of 0.01 eV and a dipole correction. Each gas is one molecule in a box, at the same cutoff. Structures were converged on r²SCAN+rVV10's own forces, to 0.03 eV/Å unless a doubt says otherwise, by our optimiser, in which a learned potential only chooses the next point. Each energy is then a single point with a search for lower electronic states, magnetic ones included. The values in HSE06-D3(BJ), optB88-vdW, rev-vdW-DF2 and ωB97M-V are such single points on r²SCAN+rVV10's structures, and not those methods' own minima or saddles. ωB97M-V was run only where r²SCAN+rVV10 gives the slab a gap of over 1.2 eV in all the states concerned.", "search_for_poses": "Poses of the whole molecule were proposed by the learned potential PET-MAD-S 1.6.0 and another learned potential, from 240 starts and by brief heating. DFT relaxed 6 of the lowest. The bound state is the lowest that stayed whole, of those and of the reactions' own starts, and a lower one may exist.", "search_for_reactions": "The sorts of reaction were chosen by rule, from the molecule's groups and the face's sites. Each was searched with the potential PET-MAD (PET-MAD-S 1.6, learned from r²SCAN without spin), with D3(BJ) added, from many docked starts at a few sites of each kind and from the lowest poses, by climbing from half-made bonds and by driving them. A second search with a learned potential proposed further paths. DFT followed the likeliest paths of the likeliest sorts, going by their tops and by how firmly their products are held. A product is its own path's, and a lower one may lie at another site. A saddle has a negative curvature in DFT, and was followed down on both sides. No barrier was searched for between the gas, the bound state and a path's own start. A lower path, or another reaction altogether, may exist.", "warnings": "The optimiser's points go through the program's interface for dynamics, which can warn of a trajectory's energy whenever the search jumps to an unrelated structure. A real change of electronic state at a given structure shows against its single point, and is then listed as a doubt.", "states": "All of these are r²SCAN+rVV10's, unless a key names another method. An atom's number is its place in the cell, and a bonded neighbour is any atom within about 1.3 times the sum of the covalent radii, which at a saddle can be a mere contact. Energies count from the surface before the step, with any arriving gas far away. An imaginary wavenumber is from DFT's curvature along a direction that the optimiser's model gave, so its size is a lower limit. Bader's charges are left out where their basins were doubtful, and on a slab with covalent bonds between like atoms, where their signs can mislead. Löwdin's are on another scale, and are too positive by the electrons that their orbitals miss, as their mean shows. A slab's gap and edges are those of the whole thin slab at its k-points, surface states and underside included, so they aren't the material's own. Those points omit Γ, so they can overstate even the slab's gap, and serve only to compare states. Where a molecule has no bound empty level, its LUMO is a state of its box. The dipole is the whole cell's, and is positive where its positive end is on top. Lists of vibrations hold the other atoms still, and so can give a smaller imaginary one. Positions are those of the molecule and the atoms that hold it, with the vacuum along +z."}, "known_errors": ["This method's transition states missed our check against measurements: r²SCAN+rVV10 put 18 of 19, mostly of small molecules on silicon and metals, lower against the gas than experiments do, and was off by 0.38 eV on average (76% of their mean size, or 3.7 decades in a rate at 250 °C), and rev-vdW-DF2 by 0.30 eV (59%). A second check judged r²SCAN+rVV10's mean errors by pass marks that we fixed beforehand. Its measurements are mostly of small molecules, and its desorptions mostly of weakly bound ones, near 200 K. The 55 free-energy barriers to desorption from metals were 22% off, mostly too high, which passes, but is no better than guessing one value for all (rev-vdW-DF2 was 30% off, mostly too low, and misses). Without Au and Ag r²SCAN+rVV10's error is 32%, which would miss. The 31 on bare oxides and graphite were 18% off, which passes (rev-vdW-DF2 was 29% off, and misses). The 20 prefactors of desorption were 1.5 decades off, mostly too high, which only just passes, but is no better than guessing one value for all. The 16 free-energy barriers to a first reaction on metals were 26% off, mostly too low, which misses (rev-vdW-DF2 was 26% off, mostly too low, and misses). The 14 free-energy barriers to a layer's decomposition on metals were 51% off, mostly too high, which misses, and is no better than guessing one value for all (rev-vdW-DF2 was 50% off, and misses). The worst was four times too high, in a perfect layer that left its fragments no free site, and 3 more layers gave no value. The 10 chances that a precursor reacts at a collision were 4.2 decades off, too high in 8, which misses, and is no better than guessing one value for all (rev-vdW-DF2 was 4.0 decades off, too high in 8, and misses). About half of those references are our estimates from the dose that saturates a face, whereas the calculation is for its best site. The 12 chances that H₂ or CH₄ reacts at a collision with a metal were 1.6 decades off, too high in 12, which passes (rev-vdW-DF2 was 1.0 decades off, too high in 10, and passes). The 43 full layers' densities were 27% off, which misses. On metals the outcome was right for 42 of 43 molecules that react on heating, and 18 of 27 that leave whole, which misses. Another 5 of its slowest cases hadn't ended. No rate was checked for a precursor of Mo, Ru or Hf, on a native oxide, or for any precursor on a layer.", "In r²SCAN+rVV10, 39 bound states moved by 0.02 eV on average (1% of the binding), and by 0.2 eV at most. The tops of 34 fastest reactions moved by 0.11 eV (11% of the barrier): four were lower by 0.1 to 0.5 eV, and three were higher, the worst by 0.8 and 1.2 eV. Once a slower reaction's top fell by 0.5 eV, which made it the fastest. Both searches share their potentials and their rules for sites, so they can miss the same path.", "Outside the rates, energies are electronic ones, extrapolated to no smearing, with no zero-point, thermal or entropy terms and no spin–orbit coupling. They hold for this slab and coverage, and the slab's size wasn't varied for this case.", "The face is one ideal slab, without steps, defects or impurities other than any that its description names, and it carries one such molecule in each cell.", "These are calculated steps on ideal slabs, and no forecast of whether or where a film grows, even where the methods agree. A rule that we built on such steps called 22 of 50 published cases of selective deposition rightly (44%), where always saying “no selectivity” gets 25."], "binding": {"value": {"quantity": "adsorption energy, which is negative where it binds. With its sign turned it's the barrier to desorption, if none lies in the way of adsorption", "eV": {"r²SCAN+rVV10": -0.33, "HSE06-D3(BJ)": -0.38, "optB88-vdW": -0.42, "rev-vdW-DF2": -0.27, "ωB97M-V": -0.36}, "agreement": "The slab's 5 methods with dispersion agree on the sign, and span 0.15 eV, or 45% of r²SCAN+rVV10's value."}, "relaxed_poses_above_the_lowest_in_r²SCAN+rVV10_eV": "0.00, 0.01, 0.01, 0.01, 0.01, 0.02. These are the relaxations' own energies, before any search for a lower magnetic state.", "held_by": "no bond or hydrogen bond, going by distances", "shortest_distances_Å": {"its O to the face's Cl": 3.29}, "states": {"the surface alone": {"bonded_neighbours_Å": {"Cl77": "Si53 2.06", "Cl80": "Si56 2.06"}, "loewdin_charges_e": {"Cl77": -0.2, "Cl80": -0.2, "mean of all atoms": 0.04}, "gap_eV": {"r²SCAN+rVV10": 1.5, "HSE06-D3(BJ)": 1.95}, "band_edges_from_the_vacuum_eV": {"r²SCAN+rVV10": {"highest_filled": -6.22, "lowest_empty": -4.71}, "HSE06-D3(BJ)": {"highest_filled": -6.55, "lowest_empty": -4.6}}, "dipole_e_Å": -0.66}, "the free molecule": {"bonded_neighbours_Å": {"Mo81": "C90 2.05, C82 2.05, C88 2.05, C86 2.05, C84 2.05, C92 2.05", "O83": "C82 1.14"}, "loewdin_charges_e": {"Mo81": 0.33, "O83": -0.14, "mean of all atoms": 0.07}, "homo_lumo_gap_eV": {"r²SCAN+rVV10": 3.91, "HSE06-D3(BJ)": 4.64}}, "the bound molecule": {"bonded_neighbours_Å": {"Cl77": "Si53 2.06", "Cl80": "Si56 2.06", "Mo81": "C82 2.05, C86 2.05, C84 2.05, C88 2.05, C92 2.06, C90 2.06", "O83": "C82 1.14"}, "loewdin_charges_e": {"Cl77": -0.19, "Cl80": -0.19, "Mo81": 0.33, "O83": -0.15, "mean of all atoms": 0.05}, "gap_eV": {"r²SCAN+rVV10": 1.5, "HSE06-D3(BJ)": 1.95}, "dipole_e_Å": -0.66}}, "vibrations": {"method": "r²SCAN+rVV10, harmonic, with imaginary wavenumbers written as negative", "moving_atoms": "C6MoO6", "zero_point_energy_less_the_reactants_eV": 0.01, "wavenumbers_per_cm": [2163, 2066, 2065, 2053, 2036, 2032, 620, 618, 617, 528, 527, 526, 485, 484, 484, 423, 408, 406, 391, 390, 388, 341, 341, 339, 88, 83, 82, 79, 78, 76, 60, 58, 52, 33, 27, 21, 16, 12, 11]}, "positions_Å": "Si53 -3.22 5.94 14.94; Si56 0.50 2.21 14.94; Cl77 -2.73 5.44 16.87; Cl80 0.01 2.72 16.87; Mo81 2.03 6.10 21.05; C82 0.57 5.51 19.74; O83 -0.27 5.19 19.03; C84 0.71 7.43 21.89; O85 -0.03 8.16 22.34; C86 2.65 7.57 19.75; O87 2.99 8.40 19.06; C88 1.40 4.64 22.36; O89 1.03 3.84 23.08; C90 3.37 4.76 20.24; O91 4.12 4.01 19.82; C92 3.48 6.69 22.39; O93 4.28 7.01 23.13"}, "reactions": [{"sort": "loss of its CO to the gas", "equation": "Mo(CO)₆ → Mo(CO)₅* + CO", "reacting_bonds": {"where_the_path's_search_began": "at a Cl atom bonded to one Si", "bonds_to_form": ["Mo81–Cl76"], "bonds_to_break": ["Mo81–C84"]}, "outcome": "One saddle was found on the path.", "clusters": "A value “on a cluster” is the slab's in HSE06-D3(BJ), plus the named method's less HSE06-D3(BJ)'s on C6H3ClMoO6Si, which is cut from each structure around the reacting atoms, with H on its 3 cut bonds. A gas is its own cluster. Those runs are the DFT code's, all-electron and scalar-relativistic, with the functionals in x2c-TZVPPall with added diffuse functions, and with no counterpoise correction. Whatever the cluster leaves out, such as most of a molecule's binding by dispersion, stays the hybrid's. As a test of the cut, the change from r²SCAN+rVV10 to HSE06-D3(BJ) in the barrier differs by 0.02 eV between cluster and slab, or 2% of that value.", "values": [{"quantity": "barrier, from the bound molecule to the highest saddle", "eV": {"r²SCAN+rVV10": 1.55, "HSE06-D3(BJ)": 1.5, "optB88-vdW": 1.47, "rev-vdW-DF2": 1.55}, "agreement": "The slab's 4 methods with dispersion span 0.08 eV, or 5% of r²SCAN+rVV10's value."}, {"quantity": "energy of the highest saddle, from the reactants apart", "eV": {"r²SCAN+rVV10": 1.21, "HSE06-D3(BJ)": 1.12, "optB88-vdW": 1.04, "rev-vdW-DF2": 1.28, "ωB97M-V on a cluster": 1.01}, "agreement": "The slab's 4 methods with dispersion agree on the sign, and span 0.24 eV, or 20% of r²SCAN+rVV10's value."}, {"quantity": "reaction energy with all the products on the surface, from the reactants apart", "eV": {"r²SCAN+rVV10": 0.85, "HSE06-D3(BJ)": 0.71, "optB88-vdW": 0.63, "rev-vdW-DF2": 0.91, "ωB97M-V on a cluster": 0.58}, "agreement": "The slab's 4 methods with dispersion agree on the sign, and span 0.28 eV, or 33% of r²SCAN+rVV10's value."}, {"quantity": "reaction energy with the by-product in the gas, from the reactants apart", "eV": {"r²SCAN+rVV10": 0.99, "HSE06-D3(BJ)": 0.87, "optB88-vdW": 0.83, "rev-vdW-DF2": 1.03, "ωB97M-V on a cluster": 0.73}, "agreement": "The slab's 4 methods with dispersion agree on the sign, and span 0.20 eV, or 20% of r²SCAN+rVV10's value."}, {"quantity": "desorption energy of the by-product, which includes the surface's relaxation afterwards, with no barrier searched for", "eV": {"r²SCAN+rVV10": 0.13, "HSE06-D3(BJ)": 0.16, "optB88-vdW": 0.19, "rev-vdW-DF2": 0.13, "ωB97M-V on a cluster": 0.15}, "agreement": "The slab's 4 methods with dispersion agree on the sign, and span 0.06 eV, or 46% of r²SCAN+rVV10's value."}], "states": [{"state": "the path's start", "is": "a minimum", "energy_eV": -0.31, "lengths_Å": {"Mo81–Cl76": 4.35, "Mo81–C84": 2.06}, "bonded_neighbours_Å": {"Cl76": "Si52 2.06", "Mo81": "C90 2.05, C92 2.05, C86 2.05, C82 2.05, C88 2.06, C84 2.06", "C84": "O85 1.14, Mo81 2.06"}, "loewdin_charges_e": {"Cl76": -0.2, "Mo81": 0.33, "C84": 0.23, "mean of all atoms": 0.05}, "gap_eV": {"r²SCAN+rVV10": 1.5, "HSE06-D3(BJ)": 1.95}, "dipole_e_Å": -0.68}, {"state": "the saddle", "is": "a saddle", "energy_eV": 1.21, "lengths_Å": {"Mo81–Cl76": 3.23, "Mo81–C84": 3.3}, "angles_deg": {"C84–Mo81–Cl76": 65}, "imaginary_wavenumber_per_cm": 59, "bonded_neighbours_Å": {"Cl76": "Si52 2.08", "Mo81": "C90 1.93, C88 2.04, C92 2.05, C86 2.05, C82 2.05", "C84": "O85 1.13"}, "loewdin_charges_e": {"Cl76": -0.2, "Mo81": 0.35, "C84": 0.21, "mean of all atoms": 0.05}, "gap_eV": {"r²SCAN+rVV10": 1.0, "HSE06-D3(BJ)": 1.46}, "dipole_e_Å": -1.14}, {"state": "the path's end", "is": "a minimum", "energy_eV": 0.85, "lengths_Å": {"Mo81–Cl76": 2.67, "Mo81–C84": 5.44}, "bonded_neighbours_Å": {"Cl76": "Si52 2.11, Mo81 2.67", "Mo81": "C90 1.95, C86 2.05, C92 2.05, C88 2.05, C82 2.05, Cl76 2.67", "C84": "O85 1.13"}, "loewdin_charges_e": {"Cl76": -0.16, "Mo81": 0.3, "C84": 0.26, "mean of all atoms": 0.05}, "gap_eV": {"r²SCAN+rVV10": 0.81, "HSE06-D3(BJ)": 1.26}, "dipole_e_Å": -1.2}, {"state": "the surface after the step", "is": "a minimum", "lengths_Å": {"Mo81–Cl76": 2.67}, "bonded_neighbours_Å": {"Cl76": "Si52 2.11, Mo81 2.67", "Mo81": "C90 1.95, C82 2.05, C86 2.05, C88 2.05, C92 2.05, Cl76 2.67"}, "loewdin_charges_e": {"Cl76": -0.16, "Mo81": 0.3, "mean of all atoms": 0.05}, "gap_eV": {"r²SCAN+rVV10": 0.82, "HSE06-D3(BJ)": 1.27}, "band_edges_from_the_vacuum_eV": {"r²SCAN+rVV10": {"highest_filled": -6.38, "lowest_empty": -5.57}, "HSE06-D3(BJ)": {"highest_filled": -6.74, "lowest_empty": -5.47}}, "dipole_e_Å": -1.21}, {"state": "the leaving gas", "is": "a molecule of CO", "bonded_neighbours_Å": {"C84": "O85 1.13"}, "loewdin_charges_e": {"C84": 0.27, "mean of all atoms": 0.09}, "homo_lumo_gap_eV": {"r²SCAN+rVV10": 7.82, "HSE06-D3(BJ)": 9.19}}], "vibrations_at_its_top": {"method": "r²SCAN+rVV10, harmonic, with imaginary wavenumbers written as negative", "moving_atoms": "C6MoO6", "zero_point_energy_less_the_reactants_eV": -0.04, "wavenumbers_per_cm": [2168, 2129, 2050, 2015, 2008, 2005, 637, 607, 603, 560, 552, 539, 500, 486, 417, 409, 388, 385, 378, 361, 343, 184, 131, 100, 97, 94, 84, 79, 69, 67, 66, 54, 48, 39, 32, 26, 21, 12, -59]}, "positions_Å": {"the saddle": "Si52 4.92 3.23 14.94; Cl76 5.45 2.71 16.88; Mo81 4.67 2.58 20.02; C82 6.64 2.99 20.44; O83 7.73 3.19 20.71; C84 5.69 5.53 18.98; O85 6.17 6.32 19.64; C86 4.02 4.27 20.97; O87 3.62 5.14 21.59; C88 5.21 0.72 19.35; O89 5.48 -0.36 19.10; C90 4.52 1.73 21.75; O91 4.44 1.23 22.78; C92 2.71 2.11 19.69; O93 1.60 1.82 19.61", "the surface after the step": "Si52 4.94 3.21 14.87; Cl76 5.69 2.45 16.68; Mo81 5.38 2.79 19.31; C82 7.42 2.81 19.39; O83 8.56 2.84 19.47; C86 5.37 4.84 19.33; O87 5.36 5.98 19.41; C88 5.36 0.74 19.40; O89 5.35 -0.40 19.48; C90 5.35 2.83 21.27; O91 5.34 2.84 22.42; C92 3.33 2.79 19.33; O93 2.19 2.80 19.42"}}], "rates": {"about": "Rates are by transition-state theory, from each named method's energies on r²SCAN+rVV10's structures, with a value for each temperature. The spread is the range of the methods' logarithms. rev-vdW-DF2 and optB88-vdW are close kin, so their agreement shows little. Gases are ideal, with their translation, rigid rotation, symmetry number and spin. Calculated vibrations are r²SCAN+rVV10's harmonic ones, of the whole molecule and of the surface's light atoms that it engages. A small imaginary one counts as real, and any under 50 cm⁻¹ is raised to that. Every site is taken to cover 0.2 nm², to match the calculated one, to ignore its neighbours and to trap each molecule that strikes it while it's empty. Desorption follows from that by detailed balance. “At once” marks a constant over kT/h, about 10¹³ s⁻¹, where this theory fails and no spread is given. A reaction's rate is how fast an unreacted site is converted for good, if that were its only reaction. A product can fall back until its by-product leaves, or until a further step uses it up, which is assumed to take a second. Only the time that a site spends unreacted is counted, so a rate can exceed that step's. The rate includes the wait for a molecule, so it can't exceed the collisions, and methods that all reach that limit may still differ on the barrier. Tunnelling, other conformers and a weakly bound molecule's free gliding are left out, so the spread isn't the whole error. These are single steps on an ideal face, and not rates of growth.", "celsius": [150, 250, 350, 450], "gas_pressure_Pa": 10, "log10_collisions_with_a_site_per_second": [4.2, 4.2, 4.1, 4.1], "the_whole_molecule": {"vibrations": "calculated", "entropy_of_adsorption_J_per_mol_K_at_250_C_and_1_bar": -161, "desorption": {"log10_rate_constant_per_second": {"r²SCAN+rVV10": ["at once", "at once", "at once", "at once"], "rev-vdW-DF2": ["at once", "at once", "at once", "at once"], "optB88-vdW": [12.6, "at once", "at once", "at once"], "HSE06-D3(BJ)": ["at once", "at once", "at once", "at once"], "ωB97M-V": ["at once", "at once", "at once", "at once"]}}, "log10_share_of_sites_taken_if_it_did_not_react": {"r²SCAN+rVV10": [-9.5, -10.1, -10.4, -10.7], "rev-vdW-DF2": [-10.2, -10.7, -10.9, -11.1], "optB88-vdW": [-8.4, -9.2, -9.7, -10.0], "HSE06-D3(BJ)": [-8.9, -9.6, -10.0, -10.3], "ωB97M-V": [-9.2, -9.8, -10.2, -10.5], "spread": [1.8, 1.5, 1.2, 1.1]}}, "reactions": [{"equation": "Mo(CO)₆ → Mo(CO)₅* + CO", "vibrations": "calculated", "over_its_transition_state_from_the_bound_molecule": {"log10_prefactor_per_second_at_250_C": 13.5, "arrhenius_activation_energy_eV_at_250_C": {"r²SCAN+rVV10": 1.53, "rev-vdW-DF2": 1.54, "optB88-vdW": 1.45, "HSE06-D3(BJ)": 1.49}, "log10_rate_constant_per_second": {"r²SCAN+rVV10": [-4.8, -1.3, 1.1, 2.8], "rev-vdW-DF2": [-4.8, -1.3, 1.1, 2.8], "optB88-vdW": [-3.8, -0.5, 1.8, 3.4], "HSE06-D3(BJ)": [-4.2, -0.8, 1.5, 3.1], "spread": [1.0, 0.8, 0.7, 0.6]}}, "log10_reverse_rate_constant_per_second": {"r²SCAN+rVV10": [7.0, 7.9, 8.4, 8.8], "rev-vdW-DF2": [6.9, 7.7, 8.3, 8.7], "optB88-vdW": [6.5, 7.4, 8.0, 8.5], "HSE06-D3(BJ)": [6.5, 7.4, 8.0, 8.5], "spread": [0.5, 0.5, 0.4, 0.3]}, "desorption_of_its_by_product": {"log10_prefactor_per_second_at_250_C": 13.4, "arrhenius_activation_energy_eV_at_250_C": {"r²SCAN+rVV10": 0.04, "optB88-vdW": 0.1, "HSE06-D3(BJ)": 0.07}, "log10_rate_constant_per_second": {"r²SCAN+rVV10": [12.9, 13.0, 13.0, 13.1], "rev-vdW-DF2": ["at once", "at once", 13.1, 13.1], "optB88-vdW": [12.2, 12.4, 12.6, 12.7], "HSE06-D3(BJ)": [12.6, 12.8, 12.9, 12.9], "spread": [null, null, 0.5, 0.4]}}, "log10_chance_that_a_colliding_molecule_reacts_before_it_leaves": {"r²SCAN+rVV10": [-18.4, -15.5, -13.4, -11.9], "rev-vdW-DF2": [-19.2, -16.1, -14.0, -12.4], "optB88-vdW": [-16.4, -13.8, -12.0, -10.7], "HSE06-D3(BJ)": [-17.3, -14.6, -12.7, -11.3], "spread": [2.8, 2.3, 2.0, 1.7]}, "log10_rate_per_site_per_second": {"r²SCAN+rVV10": [-14.2, -11.3, -9.3, -7.8], "rev-vdW-DF2": [-15.0, -12.0, -9.9, -8.3], "optB88-vdW": [-12.2, -9.7, -7.9, -6.6], "HSE06-D3(BJ)": [-13.1, -10.4, -8.6, -7.2], "spread": [2.8, 2.3, 2.0, 1.7]}}]}, "run_times": ["placing of the adsorbate's starts, by geometry alone: 3 s on 4 vCPUs (Intel Xeon).", "relaxations with a learned potential, and not DFT, 2 runs (93 atoms): 2 to 40 s each on one shared H100.", "anneals by molecular dynamics, and relaxations with a learned potential, and not DFT, 2 runs (91 to 93 atoms): 37 to 43 s each on one shared H100.", "search for poses with the learned potential PET-MAD-S 1.6.0 and D3 (93 atoms): 902 s on 16 vCPUs (Intel Xeon).", "r²SCAN+rVV10 relaxation, with the learned potential PET-MAD choosing the steps, 10 runs (80 to 93 atoms): 42 to 322 s each on 16 vCPUs (AMD EPYC, Intel Xeon).", "r²SCAN+rVV10 single point, with a search for lower electronic states, 8 runs (80 to 93 atoms): 72 to 623 s each on 16 vCPUs (AMD EPYC, Intel Xeon).", "r²SCAN+rVV10 relaxation of a molecule in the DFT code, with the learned potential PET-MAD choosing the steps, 2 runs (2 to 13 atoms): 15 to 85 s each on 8 vCPUs (AMD EPYC).", "r²SCAN+rVV10 single point of a molecule in the DFT code, with a search for lower electronic states, 2 runs (2 to 13 atoms): 16 to 46 s each on 8 vCPUs (AMD EPYC).", "search for the step's paths with the learned potential PET-MAD and D3(BJ) (93 atoms): 2,781 s on 16 vCPUs (Intel Xeon).", "first guesses at the step's saddles with the learned potential PET-MAD and D3(BJ) (93 atoms): 701 s on 16 vCPUs (AMD EPYC).", "searches for saddles and their ends with a learned potential, and not DFT, 3 runs (93 atoms): 43 to 230 s each on one shared H100.", "turning groups about their bonds, with no energies: 4 s on 4 vCPUs (Intel Xeon).", "checks of the proposed structures with the learned potential PET-MAD and D3(BJ) (93 atoms): 174 s on 8 vCPUs (AMD EPYC).", "r²SCAN+rVV10 search for saddles and their ends in the DFT code, with the learned potential PET-MAD choosing the steps (93 atoms): 3,021 s on 32 vCPUs (Intel Xeon).", "rev-vdW-DF2 single point of a molecule in the DFT code, with a search for lower electronic states, 2 runs (2 to 13 atoms): 24 to 25 s each on 8 vCPUs (AMD EPYC, Intel Xeon).", "optB88-vdW single point of a molecule in the DFT code, with a search for lower electronic states, 2 runs (2 to 13 atoms): 24 to 25 s each on 8 vCPUs (AMD EPYC, Intel Xeon).", "HSE06-D3(BJ) single point of a molecule in the DFT code, with a search for lower electronic states (13 atoms): 9 s on one H200.", "HSE06-D3(BJ) single point of a molecule in the DFT code, with a search for lower electronic states (2 atoms): 23 s on 8 vCPUs (Intel Xeon).", "rev-vdW-DF2 single point, with a search for lower electronic states, 2 runs (80 to 93 atoms): 69 to 73 s each on 16 vCPUs (AMD EPYC, Intel Xeon).", "optB88-vdW single point, with a search for lower electronic states, 2 runs (80 to 93 atoms): 220 to 230 s each on 16 vCPUs (Intel Xeon).", "HSE06-D3(BJ) single point, with a search for lower electronic states, 2 runs (80 to 93 atoms): 276 to 1,214 s each on 16 vCPUs (AMD EPYC, Intel Xeon).", "rev-vdW-DF2 single points on 4 structures in the DFT code, with a search for lower electronic states (93 atoms): 1,310 s on 16 vCPUs (Intel Xeon).", "optB88-vdW single points on 4 structures in the DFT code, with a search for lower electronic states (93 atoms): 1,552 s on 16 vCPUs (Intel Xeon).", "HSE06-D3(BJ) single points on 4 structures in the DFT code, with a search for lower electronic states (93 atoms): 5,828 s on 16 vCPUs (Intel Xeon).", "r²SCAN+rVV10 force constants by finite differences in the DFT code, 5 runs (80 to 93 atoms): 176 to 2,507 s each on 16 vCPUs (AMD EPYC, Intel Xeon).", "r²SCAN+rVV10 force constants by finite differences in the DFT code, 2 runs (2 to 13 atoms): 43 to 432 s each on 8 vCPUs (AMD EPYC, Intel Xeon).", "ωB97M-V single point, with a search for lower electronic states (80 atoms): 5,721 s on 16 vCPUs (Intel Xeon).", "ωB97M-V single point of a molecule in the DFT code, with a search for lower electronic states (13 atoms): 17 s on one H200.", "a run of the DFT code that needed more memory (93 atoms): 1,257 s on 16 vCPUs (AMD EPYC).", "ωB97M-V single point, with a search for lower electronic states (93 atoms): 1,859 s on 32 vCPUs (AMD EPYC).", "single points of a molecule or a capped cluster in HSE06-D3(BJ), ωB97M-V, r²SCAN+rVV10, in a triple-zeta basis, in the DFT code, 7 runs (2 to 18 atoms): 4 to 49 s each on 8 vCPUs (Intel Xeon)."]}